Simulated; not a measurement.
{"formula": "Sr2InIrO6", "space_group": "Fm-3m", "property": "band gap", "method": {"name": "HSE06, without phonons or spin–orbit coupling", "program": "dft", "known_error": "In our one test on a magnet of a 4d or 5d metal HSE06's gap was about 2 eV wider than the measured one, and in 44 magnetic insulators of 3d metals it missed by 0.7 eV on average."}, "notes": ["The least direct gap is taken within one spin.", "HSE06's band edges were sought on its k-mesh, at points where the ground state's bands lie at or near their edges, and where its own levels pointed to a narrower gap. So a place that symmetry doesn't fix is usually taken from those bands, and is only rough.", "HSE06 with spin–orbit coupling isn't set up here for magnets.", "Spin–orbit coupling, which is left out, may change this gap.", "An atomic sphere holds only a third to three quarters of a 4d or 5d ion's spin.", "Coordinates of k are in the reciprocal axes of the conventional cell.", "The remaining notes are on the crystal's structure and ground state.", "Without a U, r²SCAN can turn an insulating oxide or halide with moments into a metal.", "The magnetic orders were compared without spin–orbit coupling, which is strong on Ir, and can change which is lowest.", "r²SCAN can give a metal moments that are too large, or that the real one lacks, and can choose the wrong order."], "caution": "Some of these results are doubtful; see the notes after them.", "values": {"band_gap_eV": 1.14, "gap_type": "indirect", "valence_top_at": "W", "conduction_bottom_at": "Γ", "least_direct_gap_eV": 1.32, "least_direct_gap_at": "near k = (0.53, 0.27, 0.27)", "band_gap_with_spin_orbit_eV": null, "sizes_of_the_largest_moments_within_atomic_spheres_μB": {"Ir": 0.92, "O": 0.1}}, "structure": {"cell": {"a": 8.089}, "sites": [["Sr", "8c", 0.25, 0.25, 0.25], ["In", "4a", 0, 0, 0], ["Ir", "4b", 0.5, 0.5, 0.5], ["O", "24e", 0.2592, 0, 0]], "relaxed_in": "r²SCAN", "starting_structure": "a calculated one from the Alexandria database"}, "ground_state": {"method": "r²SCAN", "program": "dft", "energy_above_hull_meV_per_atom": 49, "band_gap_eV": 0.0, "band_gap_with_spin_orbit_eV": 0.0, "magnetic_order": "ferromagnetic"}, "notes_on_the_results": {"notes": ["Both edges belong to the minority spin.", "HSE06's state is the lower of two that were found with the d or f orbitals filled differently, by 28 meV per atom.", "HSE06 can hold up moments and open a false gap in a compound of a 4d or 5d metal that is really a metal, as many ruthenates and molybdates are.", "The structure was relaxed as a metal's, since r²SCAN leaves it no gap.", "The remaining notes are on the crystal's structure and ground state.", "The Ir ions lie on a symmetry axis and, by a rough count from the net moment, may have their d level partly filled. Uniform strains that split it led to no clearly lower state, but no run started from a Jahn–Teller distortion that alternates from ion to ion. So r²SCAN could have missed a gap that needs such a distortion, or an order of the orbitals or charges.", "Spin–orbit coupling takes the ground state's density of states at the Fermi level from 0.39 to 0.26 per eV per atom.", "By the formula's charges, its Ir has four 5d electrons, and in an octahedron spin–orbit coupling usually leaves such an ion with no moment (J = 0). So the real crystal may well have no moments on Ir, and no order of them. In our tests K₂OsBr₆ and Ba₂YIrO₆ kept their moments even with the coupling, though both are really non-magnetic (Warzanowski et al., doi:10.1103/PhysRevB.108.125120, 2023; and Hammerath et al., arXiv:1707.06027, 2017)."]}, "run_times": {"this_property": ["HSE06 single point with band energies (10 atoms, 5×5×5 k-mesh, bands at 6 k-points, spin-polarised): 65 s on 16 vCPUs (AMD EPYC).", "PBEsol+U single point, 3 runs (10 atoms, 16 k-points, spin-polarised): 5 to 23 s each on 4 vCPUs (Intel Xeon), summing to 41 s.", "PBEsol+U search for the lowest filling of the orbitals (10 atoms, 16 k-points, spin-polarised, light settings): 44 s on 4 vCPUs (Intel Xeon).", "PBEsol+U single point (10 atoms, 16 k-points, spin-polarised): 8 s on 4 vCPUs (Intel Xeon).", "HSE06 single point with band energies, 2 runs (10 atoms, 5×5×5 k-mesh, spin-polarised): 22 s (bands at 6 k-points) and 23 s (bands at 14 k-points) on 16 vCPUs (AMD EPYC).", "Together these used 36 vCPU-minutes."]}}